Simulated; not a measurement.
{"formula": "Zr2Au4Al3", "space_group": "Cmce", "property": "electric field gradients and quadrupole couplings", "method": {"name": "r²SCAN", "program": "dft", "known_error": "These runs use the DFT code's usual PAW data, as the ground state did."}, "notes": ["The gradients are for atoms at rest. Vzz is the tensor's principal value of largest size. A coupling is the size of eQVzz/h, for the isotope's tabulated quadrupole moment Q (Stone, IAEA, INDC(NDS)-0833, 2021). A site's number counts its element's sites in the structure's order.", "Spin–orbit coupling is left out, which can move the gradients at and beside Au. In our tests it moved some heavy elements' by next to nothing, and Bi's in Bi₂Se₃ by over half.", "The gradients are those of the magnetic state, whose order, uneven filling of the orbitals or slight distortion can give a site a gradient or an asymmetry that the structure's symmetry forbids. Where it makes a site's atoms differ, the largest is given. An NQR line leaves out the hyperfine field of that order, which would split it."], "caution": "Some of these results are doubtful; see the notes after them.", "values": {"sites": {"Zr": {"Vzz_1e21_V_per_m2": 5.86, "asymmetry": 0.37, "isotope": "91Zr", "quadrupole_coupling_size_MHz": 24.9, "highest_NQR_line_MHz": 7.29}, "Au1": {"Vzz_1e21_V_per_m2": 11.9, "asymmetry": 0.78, "Vzz_axis": "at 33° to its shortest bond (to Al)", "isotope": "197Au", "quadrupole_coupling_size_MHz": 158, "highest_NQR_line_MHz": 86.7}, "Au2": {"Vzz_1e21_V_per_m2": -9.51, "asymmetry": 0.77, "Vzz_axis": "at 67° to its shortest bond (to Al)", "isotope": "197Au", "quadrupole_coupling_size_MHz": 126, "highest_NQR_line_MHz": 68.8}, "Al1": {"Vzz_1e21_V_per_m2": 1.02, "asymmetry": 0.57, "isotope": "27Al", "quadrupole_coupling_size_MHz": 3.62, "highest_NQR_line_MHz": 1.03}, "Al2": {"Vzz_1e21_V_per_m2": 1.47, "asymmetry": 0.41, "isotope": "27Al", "quadrupole_coupling_size_MHz": 5.21, "highest_NQR_line_MHz": 1.52}}}, "structure": {"cell": {"a": 5.695, "b": 15.099, "c": 7.465}, "sites": [["Zr", "8f", 0, 0.1006, 0.3951], ["Au", "8e", 0.25, 0.4371, 0.25], ["Au", "8f", 0, 0.1758, 0.0217], ["Al", "4a", 0, 0, 0], ["Al", "8e", 0.25, 0.263, 0.25]], "relaxed_in": "r²SCAN", "starting_structure": "a calculated one from the Alexandria database"}, "ground_state": {"method": "r²SCAN", "program": "dft", "energy_above_hull_meV_per_atom": 38, "magnetic_order": "ferromagnetic", "kind_of_order_is_decided_in_this_method": false}, "notes_on_the_results": {"notes": ["By Löwdin's projections in the DFT code, Au1's d orbitals hold 9.57 electrons, and dxy + dx²−y² − (dxz + dyz)/2 − dz² is −0.01, with z along the axis of Vzz; Au2's d orbitals hold 9.54 electrons, and dxy + dx²−y² − (dxz + dyz)/2 − dz² is +0.03, with z along the axis of Vzz. These counts move charge from anions to cations, so they compare only between sites with like neighbours, and to about 0.03 electron. A positive imbalance makes Vzz more positive, but uneven p orbitals, which aren't counted, often outweigh it.", "The gradient at Au1 and Au2 is less sure than the known error says. Those of linear gold(I) were 11 to 38% too small, and those of square-planar gold(III) up to 1.9 mm/s off, most of all where the measured one is near zero.", "At Zr, Al1 and Al2, a coarser mesh of k-points may change the gradient by up to a quarter, or by 0.04 × 10²¹ V/m² where it is small.", "The remaining notes are on the crystal's structure and ground state.", "The magnetic order is undecided, since the lowest states are too close to rank with confidence. DFT often gives a metal weak moments that the real one lacks, so this one's may not be real."]}, "run_times": {"this_property": ["r²SCAN single point with electric field gradients (18 atoms, 672 k-points, spin-polarised): 1.8 min on 16 vCPUs (Intel Xeon).", "r²SCAN single point with electric field gradients on a coarser k-mesh as a check (18 atoms, 320 k-points, spin-polarised): 3.6 min on 16 vCPUs (Intel Xeon).", "r²SCAN single point (18 atoms, 320 k-points, spin-polarised): 72 s on 16 vCPUs (Intel Xeon).", "Together these used 1.7 vCPU-hours."]}}